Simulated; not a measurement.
{"formula": "Ti3Sb", "space_group": "I4/mcm", "property": "magnetic ground state among collinear orders", "method": {"name": "r²SCAN", "program": "dft", "known_error": "On metals with no moment on V to Ni or in an f shell in our tests, it told rightly whether a magnet has a net moment or is an antiferromagnet in 4 of 7, gave moments to 7 of 18 that have no magnetic order, and made weak magnets' moments several times too large. Its competing phases and elements may have used one too. Put on one zero, their energies agreed within 0.13 meV per atom in nine of ten, but about one magnetic run in fifty ended in another state."}, "notes": ["The moments are spins alone, and a site's is that within a sphere whose radius is about 0.4 of its atom's shortest bond.", "A label such as Ti2 counts that element's sites, in the structure's order.", "The values with spin–orbit coupling rest on a further run, with no atom moved and the spins started along c. All the others leave it out.", "A real form can lie above another if it is made at high pressure or temperature. DFT can also misrank two forms, as r²SCAN puts rutile above anatase, and hcp Co above bcc."], "caution": "Some of these results are doubtful; see the notes after them.", "structure": {"cell": {"a": 10.545, "c": 5.236}, "sites": [["Ti", "4a", 0, 0, 0.25], ["Ti", "4b", 0, 0.5, 0.25], ["Ti", "16k", 0.0761, 0.2161, 0], ["Sb", "8h", 0.1623, 0.6623, 0]], "relaxed_in": "r²SCAN", "starting_structure": "a calculated one from the Materials Project"}, "values": {"magnetic_order": "antiferromagnetic", "kind_of_order_is_decided_in_this_method": false, "net_moment_μB_per_formula_unit": 0.0, "site_moments_μB": {"Ti2": [0.18, -0.18], "Ti3": [0.28, -0.28]}, "with_spin_orbit": {"sizes_of_spin_moments_μB": {"Ti": {"from": 0.0, "to": 0.28}}}, "without_it_on_the_same_k_points": {"sizes_of_spin_moments_μB": {"Ti": {"from": 0.0, "to": 0.28}}}, "list_of_orders": [{"order": "the ground state's order (spins opposed in none of the Ti3–Ti3 pairs at 3.09 Å and all at 3.35 Å)", "energy_meV_per_magnetic_atom": -1.7}, {"order": "parallel spins (0.1 μB on Ti)", "energy_meV_per_magnetic_atom": 0}, {"order": "spins opposed in all of the Ti3–Ti3 pairs at 3.09 Å and all at 3.35 Å (0.2 μB on only 4/5 of the Ti)", "energy_meV_per_magnetic_atom": 0.5}, {"order": "no moments", "energy_meV_per_magnetic_atom": 3.3}]}, "ground_state": {"method": "r²SCAN", "program": "dft", "energy_above_hull_meV_per_atom": 78}, "notes_on_the_results": {"notes": ["By their coarse meshes of k-points, the list's energies can be several meV off.", "The crystal lies 78 meV per atom above another structure of this formula, a measured one (COD 1531827) in space group Pm-3n.", "The magnetic order is undecided, since the lowest states are too close to rank with confidence. One of them has a net moment of 0.4 μB per formula unit, and the values are for another. Spins are parallel out to 3.10 Å, and opposed in all of the Ti3–Ti3 pairs at 3.35 Å and in all of the Ti2–Ti3 pairs at 3.36 Å. Only some starts reach its moments, and DFT often gives such a metal moments that the real one lacks, so this one's may not be real.", "This is the lowest state found from 32 collinear starts. The list's distances and energies, per magnetic atom, are from rougher runs with fewer k-points, on the structure relaxed from parallel spins. With the two compared states relaxed and with the full k-points, this state lies 1.5 meV per magnetic atom below parallel spins. The atoms that count as magnetic here are 5/6 of the Ti."]}}